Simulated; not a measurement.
{"material": "amorphous Si₅₄N₄₆ at 2.782 g/cm³", "nominal_atomic_percent": {"N": 46.0, "Si": 54.0}, "how_its_cells_were_made": "Learned potentials (NEPs) cooled 6 melts of about 100 atoms (starting temperature 3600 to 4400 K) at 6.8 to 31 K/ps, at the stated density. Of several coolings of each, the amorphous one of lowest energy was annealed by the learned potential PET-MAD. The amorphous ones were 6 from NEP89. VASP, in r²SCAN+rVV10 without spin, then relaxed each glass's atoms at 0 K. Springs hindered gas molecules from forming while it was hot. The density is an input. So fast a quench leaves far more dangling bonds than a real film has, and the composition may really crystallise or unmix.", "cell": "Number 2 of 6. One cell's values scatter about the glass's.", "atoms_in_the_cell": {"N": 46, "Si": 54}, "structure": {"method": "A learned potential's quench, last relaxed in r²SCAN+rVV10 by our DFT code.", "cubic_cell_side_angstrom": 10.885, "positions_angstrom": {"N": [[8.04, 1.66, 6.18], [3.7, 8.1, 4.18], [4.82, 10.26, 4.03], [9.21, 5.31, 8.18], [10.85, 9.08, 6.94], [9.82, 1.25, 10.25], [1.61, 1.3, 0.37], [9.15, 10.86, 8.0], [1.74, 9.95, 4.8], [4.94, 10.32, 1.01], [3.08, 7.92, 0.89], [3.99, 4.35, 2.11], [1.9, 7.35, 6.04], [7.44, 4.57, 5.81], [0.04, 7.84, 1.44], [8.06, 7.82, 0.7], [3.19, 2.02, 3.03], [1.52, 5.39, 1.08], [10.69, 3.11, 1.34], [8.04, 9.76, 5.75], [8.56, 7.06, 3.41], [8.66, 1.44, 2.16], [0.84, 1.44, 8.1], [10.05, 5.15, 2.74], [9.83, 7.89, 9.33], [6.14, 7.43, 5.43], [1.49, 4.01, 3.78], [2.05, 6.5, 3.19], [8.92, 9.47, 2.64], [1.86, 1.74, 5.56], [8.18, 3.64, 10.33], [8.55, 7.36, 6.63], [10.31, 0.48, 5.5], [9.92, 2.91, 4.23], [6.94, 1.28, 0.21], [10.04, 5.46, 5.4], [2.57, 10.26, 2.28], [10.6, 8.1, 4.5], [0.82, 10.06, 9.42], [9.88, 5.68, 0.03], [6.46, 9.57, 9.72], [10.06, 3.21, 6.88], [7.16, 6.86, 9.15], [0.58, 1.05, 3.03], [0.08, 3.56, 9.58], [6.18, 8.53, 2.76]], "Si": [[5.34, 8.35, 4.24], [3.83, 4.72, 5.62], [10.53, 0.42, 8.94], [5.21, 0.95, 5.0], [9.38, 7.0, 5.09], [9.07, 4.63, 6.6], [10.71, 4.45, 4.14], [7.41, 0.43, 5.11], [2.38, 4.9, 2.54], [2.09, 6.96, 7.76], [2.23, 0.05, 10.13], [0.4, 8.57, 8.57], [10.14, 2.13, 2.67], [2.6, 2.86, 4.49], [5.37, 0.49, 7.33], [2.82, 6.71, 4.7], [7.76, 8.2, 2.36], [10.79, 4.83, 1.24], [0.89, 0.58, 4.66], [4.83, 2.88, 2.96], [9.69, 7.38, 0.13], [1.68, 7.07, 1.59], [2.04, 1.05, 2.09], [2.17, 0.79, 7.11], [6.7, 7.96, 10.46], [0.92, 8.65, 5.6], [7.0, 2.18, 1.83], [4.19, 1.32, 9.17], [8.1, 0.06, 2.96], [3.12, 9.68, 3.81], [4.18, 7.51, 8.6], [9.62, 2.06, 5.69], [5.75, 9.23, 8.13], [7.18, 8.43, 6.44], [8.71, 6.93, 8.32], [5.83, 10.28, 2.49], [9.56, 10.16, 6.51], [8.29, 5.31, 2.77], [4.32, 3.88, 9.32], [7.07, 3.8, 4.13], [0.55, 3.15, 7.96], [2.54, 4.58, 7.75], [4.78, 4.82, 0.6], [5.82, 5.84, 8.42], [4.43, 7.1, 0.01], [8.17, 1.91, 10.04], [6.08, 5.64, 6.12], [3.32, 9.65, 0.86], [7.21, 4.3, 0.83], [5.79, 0.12, 10.53], [7.74, 1.09, 7.84], [10.1, 8.29, 2.9], [9.52, 4.53, 9.69], [0.2, 2.28, 10.81]]}}, "density": {"method": "It's an input.", "g_per_cm3": 2.78}, "pressure": {"method": "The static pressure at that density, in r²SCAN+rVV10 by our DFT code.", "known_error": "It was within 1.5 GPa of VASP's in 19 films. It depends on the quench, and isn't a prediction of a deposited film's stress.", "gpa": -2.0}, "thermal_conductivity": {"method": "Calculated by the harmonic theory of Allen and Feldman, in r²SCAN+rVV10 without spin, by our plane-wave PAW DFT code. That relaxed the cell's atoms again at its volume, to 0.003 eV/Å, and found its force constants by perturbation theory, at 500 eV and the k-point (¼, ¼, ¼). They were interpolated to 4×4×4 wavevectors, with the long-ranged forces of the Born charges. A mode's diffusivity sums its couplings to the others by the heat flux, and we gave that sum's delta function a Gaussian's standard deviation of 1.5 meV, which is four spacings of the lower half of the modes. The modes have Bose–Einstein statistics, and the structure is frozen at every temperature. Anharmonicity, the long free paths of sound waves, any electrons' heat and a film's interfaces are left out.", "known_error": "It failed its check, and can read far too low. For 17 films of silicon nitride, silicon and carbon at room temperature, it gave a median 0.7 of the measured value, and 0.4 to 1.0 for eight in ten. It told them apart no better than one constant does. Hydrogenated silicon came out at a third of the measured value, and a bulk diamond-like carbon at under a tenth. Three carbon films read 0.8 to 1.5 at room temperature, and 0.4 to 0.9 at 100 K.", "cautions": ["Some of these results are doubtful; see the notes after them."], "at_300_k_w_per_m_k": 1.13, "along_x_y_and_z_at_300_k_w_per_m_k": [1.0, 1.13, 1.26], "by_temperature_w_per_m_k": {"100 K": 0.479, "150 K": 0.732, "200 K": 0.912, "250 K": 1.04, "300 K": 1.13, "400 K": 1.25, "500 K": 1.31, "600 K": 1.36}, "notes_on_the_results": {"cautions": ["In this cell, halving or doubling the Gaussian changes the value at 100 K by 21%."]}}, "dielectric_response": {"method": "Perturbation theory in r²SCAN+rVV10 by our DFT code, on a shifted 2×2×2 mesh, with the ions' part from the harmonic modes at Γ. One soft mode can dominate that part in a cell.", "known_error": "These weren't checked against measurements, and defect levels in a quenched cell's gap can inflate them. In 16 cells the electronic constant was a median 7% above that of a method in VASP, and the static one 11%.", "electronic_dielectric_constant": 6.88, "static_dielectric_constant": 11.4, "mean_born_charges_e": {"N": -2.9, "Si": 2.47}}, "run_times": ["r²SCAN+rVV10 relaxation, perturbation theory with a field and Allen–Feldman sums in our DFT code (100 atoms): 635 s on 16 vCPUs (AMD EPYC)."]}